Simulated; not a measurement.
{"formula": "RhPtB", "space_group": "Pmn2_1", "property": "orbital make-up of the electronic states", "method": {"name": "r²SCAN, with Löwdin's projections of the states", "program": "our DFT code", "known_error": "In our tests on 61 crystals, our DFT code and VASP agreed within 0.05 eV on a centre and 1 point on a share nine times in ten, but another choice of orbitals often changes a share by 10 to 60% of itself, and typically moves a centre by 0.1 eV, or by 0.3 for an early metal's d and 0.7 for a metal's p."}, "notes": ["Our DFT code projects the states on free atoms' orbitals, made orthogonal by Löwdin's method, and our own script averages over energy, so counts and shares are approximate.", "A shell's centre is the mean energy of the middle 80% of its filled states, over all its element's atoms, and its marks are the means around their 10% and 90% points. Its count includes its share of the bonds, so a formally empty shell has one too.", "Energies are from the Fermi level, and states are counted down to −12 eV, or −17 for B 2p. A shell may have gaps between its marks, so its centre is a mean and needn't be a level. Weight in a distant band can pull a mark far out, and the centre too.", "Densities of states are of both spins, and are converged to about 5%, except beside narrow peaks and in dips. Those at the Fermi level are averaged over about 0.1 eV, so beside a steep edge they take in its tail.", "The rest of the states lies in shells that aren't named, such as most elements' outer s, or in no orbital, as between the atoms. Most metals' empty p shells aren't projected on, so their neighbours' counts and shares take in part of that weight.", "These states are calculated without spin–orbit coupling, which would split Pt 5d."], "caution": "The crystal's structure or ground state is in some doubt; see the notes after the results.", "values": {"filled_shells": {"Rh 4d": {"electrons_per_atom": 8.2, "centre_eV": -2.72, "lower_mark_eV": -5.9, "upper_mark_eV": -0.7}, "Pt 5d": {"electrons_per_atom": 8.8, "centre_eV": -3.81, "lower_mark_eV": -6.7, "upper_mark_eV": -1.2}, "B 2p": {"electrons_per_atom": 2.4, "centre_eV": -5.06, "lower_mark_eV": -7.0, "upper_mark_eV": -2.0}}, "states_at_the_fermi_level_per_eV_per_atom": 0.33, "mean_states_per_eV_per_atom_in_ranges_from_the_fermi_level": {"−1.5 to 0 eV": 0.9, "−0.3 to 0 eV": 0.52, "0 to 0.3 eV": 0.28, "0 to 1.5 eV": 0.29}, "shares_at_the_fermi_level_percent": {"Rh 4d": 54, "Pt 5d": 29, "B 2p": 7, "the rest": 9}, "states_at_the_fermi_level_per_eV_per_atom_of_its_element": {"Rh 4d": 0.55, "Pt 5d": 0.3, "B 2p": 0.067}}, "structure": {"cell": {"a": 3.222, "b": 4.625, "c": 5.009}, "sites": [["Rh", "2a", 0, 0.1254, 0], ["Pt", "2a", 0, 0.3745, 0.4956], ["B", "2a", 0, 0.7592, 0.2517]], "relaxed_in": "r²SCAN", "starting_structure": "a calculated one from the Alexandria database"}, "ground_state": {"method": "r²SCAN", "program": "our DFT code", "energy_above_hull_meV_per_atom": 32, "magnetic_order": "none"}, "notes_on_the_results": {"notes": ["Within 1.5 eV of the Fermi level the density of states, per eV and atom and averaged over about 0.1 eV, is highest (1.34) at −1.30 eV. Within 1.5 eV of the Fermi level it is lowest (0.25) at the upper end of that range.", "The remaining notes are on the crystal's structure and ground state.", "The crystal lies 32 meV per atom above another structure of this formula, one from our own calculations in space group Pnma."]}, "run_times": {"this_property": ["Our DFT code, r²SCAN single point with density of states (6 atoms, 616 k-points, 3,640-point k-mesh for the density of states): 15 s on 16 vCPUs (AMD EPYC)."]}}